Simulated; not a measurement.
{"formula": "ReI3", "space_group": "P2_1/m", "property": "relaxed structure and formation energy", "method": {"name": "r²SCAN+rVV10", "program": "our DFT code", "known_error": "On crystals of molecules or chains in our tests, it missed measured formation enthalpies by 0.07 eV per atom and volumes by 3% on average. Its competing phases and elements may have used any of our builds. Put on one zero, their energies agreed within 0.13 meV per atom in nine of ten, but about one magnetic run in fifty ended in another state."}, "notes": ["The values with spin–orbit coupling rest on a further run, with no atom moved. All the others leave it out. In our tests on six compounds, our DFT code and VASP differed by 0.01 eV per atom on average in the coupling's effect on the formation energy.", "The hull is built from a list of measured and predicted phases of these elements, in the same method. Most of those were relaxed by a learned potential and then loosely by DFT, which in a few left the potential's cell as it was.", "In our tests the cohesive energies of 22 transition metals missed by 0.4 eV per atom on average, and a compound carries its elements' errors in proportion.", "A label such as Re1 counts that element's sites, in the structure's order.", "The formation energy is relative to hcp Re and solid I₂."], "caution": "Some of these results are doubtful; see the notes after them.", "structure": {"cell": {"a": 8.826, "b": 11.366, "c": 9.31, "beta": 109.68}, "sites": [["Re", "2e", 0.1743, 0.25, 0.364], ["Re", "4f", 0.1697, 0.1411, 0.1385], ["I", "2e", 0.1546, 0.25, 0.8694], ["I", "2e", 0.4613, 0.25, 0.5634], ["I", "2e", 0.8909, 0.25, 0.3932], ["I", "4f", 0.1535, 0.5907, 0.9832], ["I", "4f", 0.1719, 0.0082, 0.3868], ["I", "4f", 0.4758, 0.0899, 0.1947]], "relaxed_in": "r²SCAN+rVV10", "before_relaxation": {"source": "a calculated one from the Materials Project", "space_group": "P2_1/m", "cell": {"a": 9.087, "b": 11.383, "c": 9.829, "beta": 108.68}, "sites": [["Re", "2e", 0.1581, 0.25, 0.349], ["Re", "4f", 0.1621, 0.1407, 0.1361], ["I", "2e", 0.1569, 0.25, 0.8843], ["I", "2e", 0.4316, 0.25, 0.5386], ["I", "2e", 0.8824, 0.25, 0.3791], ["I", "4f", 0.15, 0.5898, 0.9839], ["I", "4f", 0.1565, 0.0074, 0.3697], ["I", "4f", 0.4597, 0.0889, 0.1933]]}}, "values": {"formation_energy_eV_per_atom": -0.072, "energy_above_hull_meV_per_atom": 0, "cohesive_energy_eV_per_atom": 3.16, "band_gap_eV": 0.95, "gap_is_direct": false, "least_direct_gap_eV": 0.96, "density_g_per_cm3": 6.42, "volume_Å3_per_atom": 36.64, "magnetic_order": "none", "formation_energy_with_spin_orbit_eV_per_atom": -0.048, "band_gap_with_spin_orbit_eV": 0.9, "least_direct_gap_with_spin_orbit_eV": 0.91, "dimensions_of_bonding": 1, "is_polar": false, "nearest_neighbours_Å": {"Re–Re": 2.43, "Re–I": 2.59}, "neighbours": {"Re1": "2 Re at 2.43 Å and 4 I (1 at 2.59, 1 at 2.61 and 2 at 2.76 Å) [ReI₄, all to one side, with angles of 88, 89, 132 and 171°]", "Re2": "2 Re at 2.43 and 2.48 Å and 5 I at 2.64 to 2.99 Å", "I1 and I5": "2 Re at 2.76 Å (52 to 53° apart)", "I2, I3 and I6": "1 Re at 2.59 to 2.64 Å", "I4": "2 Re at 2.75 and 2.99 Å (105° apart)"}, "lowest_mixture_of_other_formulas": [{"formula": "ReI4", "space_group": "Pbca", "share_of_atoms": 0.938, "formation_energy_eV_per_atom": -0.023, "structure_is_by_analogy": true}, {"formula": "Re", "share_of_atoms": 0.062}], "energy_above_that_mixture_meV_per_atom": -50}, "measured": ["Measured on ReI3 (phase not stated): density 6.37 g/cm³.", "Measured on ReI3 (phase not stated): formation enthalpy -10 kJ/mol (single crystal, 298 K).", "Measured: volume 35.92 Å³/atom (diffraction)."], "notes_on_the_results": {"notes": ["DFT reaches this structure both by itself and after a learned potential has taken the relaxation's first steps. No distortion of lower symmetry was looked for, except any that an order of spins or orbitals brings, so the crystal may be unstable against one.", "Through its 4 I, Re1 shares corners with 2 Re (Re–I–Re 52°). Through its 5 I, Re2 shares an edge with 1 Re, and corners with 2 Re (Re–I–Re 52 to 53°).", "The strongest bonds, judged by their lengths, form chains, and the shortest contact between those is I–I at 3.73 Å.", "Another structure of this formula, one built by analogy with a form of ReCl₃, in space group R-3m, lies 11 meV per atom above the crystal.", "No lower state came from starting with parallel or opposed spins.", "The band gap is indirect, from Γ to the zone-boundary point k = (0, 0, 0.5). The least direct gap lies at Γ. Here k is in the reciprocal axes of the conventional cell.", "At its size, the gap in r²SCAN+rVV10 is typically 20 to 40% too narrow, by our tests, and can be under half the real one."]}, "run_times": {"relaxation_and_ground_state": ["The learned potential PET-MAD, first guess at the structure, which DFT may not use (24 atoms): 19 s on 4 vCPUs (AMD EPYC).", "Our DFT code, r²SCAN+rVV10 single point, 7 runs (24 atoms): from 9 s (16 k-points, light settings) to 31 s (64 k-points) on 16 vCPUs (AMD EPYC), summing to 2.3 min.", "Our DFT code, r²SCAN+rVV10 relaxation, 4 runs (24 atoms): from 12 s (12 k-points, 2 steps) to 38 s (24 k-points, 9 steps) on 16 vCPUs (AMD EPYC), summing to 83 s.", "Our DFT code, r²SCAN+rVV10 single point with band energies, 2 runs (24 atoms, 36 k-points): 24 s (bands at 15 k-points) and 60 s (bands at 71 k-points) on 16 vCPUs (AMD EPYC).", "Our DFT code, r²SCAN+rVV10+SOC single point with band energies (24 atoms, 16 k-points, bands at 14 k-points): 53 s on 16 vCPUs (AMD EPYC).", "Together these used 96 vCPU-minutes."]}}